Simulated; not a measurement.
{"formula": "K2CuNbS4", "space_group": "Fddd", "property": "an insulator's quasiparticle gap, as photoemission measures it", "method": {"name": "G₀W₀, starting from the crystal as relaxed in r²SCAN+rVV10", "program": "dft", "settings": {"start": "PBE"}, "as_run": ["G₀W₀ from PBE, by the DFT code, on the structure that r²SCAN+rVV10 relaxed in the DFT code, with the screening's full dependence on frequency and without spin–orbit coupling or phonons."], "by_quantity": ["band gap, least direct gap: G₀W₀ from PBE"], "in_general": "One step of many-body perturbation theory corrects a starting functional's band edges for screened exchange and correlation. Excitons, phonons and spin–orbit coupling, which usually lower absorption edges, are left out. Started from r²SCAN it averaged 0.1 eV above 24 simple solids' measured gaps, and started from HSE06 0.3, scattering by 0.2. Those tests extrapolated the basis, where this calculation takes the DFT code's correction for it, and their errors needn't hold where compact d or f levels form a band edge. The DFT code calculates the quasiparticle levels. Our own scripts extrapolate them in k-points, apply the DFT code's correction for the incomplete basis, interpolate the corrections onto the crystal's denser bands, and for heavy atoms may estimate spin–orbit coupling from its effect in r²SCAN.", "caveats": ["One step of GW depends on its start. From PBE it usually leaves gaps too narrow, most with shallow filled d levels, or where it more than doubles PBE's gap."]}, "notes": ["G₀W₀ from PBE, by the DFT code, on the structure that r²SCAN+rVV10 relaxed in the DFT code, with the screening's full dependence on frequency and without spin–orbit coupling or phonons."], "caution": "Some of these results are doubtful; see the notes after them.", "structure": {"origin_choice": 2, "cell": {"a": 5.525, "b": 12.969, "c": 22.868}, "sites": [["K", "16g", 0.125, 0.125, 0.446], ["Cu", "8a", 0.125, 0.125, 0.125], ["Nb", "8b", 0.125, 0.125, 0.625], ["S", "32h", 0.1196, 0.2732, 0.9313]], "relaxed_in": "r²SCAN+rVV10", "starting_structure": "a measured one from the Crystallography Open Database"}, "values": {"band_gap_by_G₀W₀_from_PBE_in_eV": 3.48, "least_direct_gap_by_G₀W₀_from_PBE_in_eV": 3.64, "excess_of_the_least_direct_gap_over_the_band_gap_by_G₀W₀_from_PBE_in_eV": 0.16}, "notes_on_the_results": {"notes": ["Band gap by G₀W₀: 3.48 eV, indirect, from a point near k = (0.48, 0, 0.14) to Γ. The least direct gap is 3.64 eV, at a point near k = (0.47, 0, 0). Here k is in the reciprocal axes of the conventional cell.", "In PBE, G₀W₀'s two edge states lie 1.98 eV apart. With bare exact exchange in place of PBE's exchange and correlation they would lie 11.4 eV apart, so screening takes back 8.0 eV. The quasiparticles' weights Z are 0.71 at the top and 0.74 at the bottom.", "Convergence: 15 k-points, with the screening and the empty bands cut off at 100 eV, give an unconverged 3.36 eV between the final edge states. Extrapolating the mesh, from 9 and 15 points, changes that by −0.01 eV. The DFT code's own correction for the incomplete basis, taken from two further runs on that finer mesh, one without it and one with it and with the program's own choice of bands and screening cutoff, changes those states' separation by +0.13 eV. An edge lies between the mesh's points, where the correction is interpolated. The numerical error is about ±0.25 eV, mostly from the basis. That error's share from the basis isn't measured for this crystal, but is taken as 40% of the correction, and at least 0.25 eV.", "The compact d levels of Cu converge very slowly with the basis in GW, so where they form a band edge, the gap rests on the DFT code's correction for that basis, and may be off by a few tenths of an eV. Spin–orbit coupling changes r²SCAN's gap by under 0.02 eV."], "on_the_method": {"caveats": ["The compact d levels of Cu converge very slowly with the basis in GW, so where they form a band edge, the gap rests on the DFT code's correction for that basis, and may be off by a few tenths of an eV.", "An edge lies between the mesh's points, where the correction is interpolated. The numerical error is about ±0.25 eV, mostly from the basis. That error's share from the basis isn't measured for this crystal, but is taken as 40% of the correction, and at least 0.25 eV."], "uncertainty_of_the_calculation": {"band gap": "0.25 eV"}}}, "run_times": {"this_calculation": ["G₀W₀@PBE quasiparticle energies with their ground state (16 atoms, 9 k-points, 1,004 bands, 100 eV screening cutoff): 5.4 min on 4 vCPUs (AMD EPYC).", "G₀W₀@PBE quasiparticle energies with their ground state (16 atoms, 15 k-points, 1,004 bands, 100 eV screening cutoff): 7.2 min on 16 vCPUs (Intel Xeon).", "G₀W₀@PBE quasiparticle energies without the basis correction, with their ground state (16 atoms, 15 k-points, 1,004 bands, 100 eV screening cutoff): 25 s on 16 vCPUs (Intel Xeon).", "G₀W₀@PBE quasiparticle energies with the basis correction, with their ground state (16 atoms, 15 k-points, 584 bands, 101 eV screening cutoff): 17 s on 16 vCPUs (Intel Xeon).", "r²SCAN+rVV10 single point with band energies (16 atoms, 20 k-points, bands at 5 k-points): 10 s on 4 vCPUs (Intel Xeon).", "r²SCAN single point (16 atoms, 20 k-points): 14 s on 4 vCPUs (Intel Xeon).", "r²SCAN single point (16 atoms, 160 k-points): 7 s on 16 vCPUs (AMD EPYC).", "r²SCAN single point with band energies (16 atoms, 20 k-points, bands at 44 k-points): 7 s on 16 vCPUs (AMD EPYC).", "r²SCAN single point with band energies, 3 runs (16 atoms, 20 k-points): from 7 s (bands at 3 k-points) to 12 s (bands at 27 k-points) on 4 vCPUs (Intel Xeon), summing to 27 s.", "r²SCAN+SOC single point with band energies (16 atoms, 20 k-points, with a search for the band edges over many further k-points): 22 s on 16 vCPUs (Intel Xeon).", "Together these used 2.7 vCPU-hours."]}}